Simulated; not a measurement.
{"formula": "Hf8MnPd3", "space_group": "P4/mmm", "property": "Bader charges", "method": {"name": "r²SCAN, with Bader's analysis of the density", "program": "our DFT code", "known_error": "In our tests on over 100 crystals, our DFT code's and VASP's mean charges of an element differed by 0.01 e in the median, and by about 0.3 e at most, in perchlorates, where our DFT code's match a calculation with all the electrons."}, "notes": ["A Bader charge is not an oxidation state: in a salt it's usually smaller, and in an alloy it also counts how the atoms share the space.", "Our own script averages the atoms' charges, and gives any maximum of the density on a bond between two like atoms of a non-metal or metalloid to those atoms.", "Electrons between the atoms, as in an electride, count as an atom's unless the density has a maximum there.", "The values leave out spin–orbit coupling.", "The remaining notes are on the crystal's structure and ground state.", "r²SCAN can give a metal moments that are too large, or that the real one lacks, and can choose the wrong order."], "caution": "Some of these results are doubtful; see the notes after them.", "structure": {"cell": {"a": 3.244, "c": 22.167}, "sites": [["Hf", "2g", 0, 0, 0.1751], ["Hf", "2g", 0, 0, 0.331], ["Hf", "2h", 0.5, 0.5, 0.0835], ["Hf", "2h", 0.5, 0.5, 0.4218], ["Mn", "1a", 0, 0, 0], ["Pd", "1b", 0, 0, 0.5], ["Pd", "2h", 0.5, 0.5, 0.2526]], "relaxed_in": "r²SCAN", "starting_structure": "a calculated one, made by putting other elements into a structure from the Materials Project or the Crystallography Open Database and relaxing it with the learned potential PET-OMat"}, "values": {"mean_charges_e": {"Hf": null, "Mn": -0.76, "Pd": -1.5}, "mean_basin_volumes_Å3": {"Hf": 17.8, "Mn": 20.2, "Pd": 22.2}, "electrons_outside_the_atoms_per_formula_unit": null}, "ground_state": {"method": "r²SCAN", "program": "our DFT code", "energy_above_hull_meV_per_atom": 30, "magnetic_order": "antiferromagnetic", "kind_of_order_is_decided_in_this_method": false}, "notes_on_the_results": {"notes": ["The density has maxima away from the nuclei, whose 0.95 electrons per formula unit belong to no atom.", "Some are so faint that a small change of the density could remove them. Hf has +0.78 e with them and about +0.66 without, so its charge is not settled.", "The remaining notes are on the crystal's structure and ground state.", "The magnetic order is undecided, since the lowest states are too close to rank with confidence."]}, "run_times": {"this_property": ["Our DFT code, r²SCAN single point with Bader charges (24 atoms, 242 k-points, spin-polarised): 2.2 min on 16 vCPUs (AMD EPYC)."]}}